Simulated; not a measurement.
{"property": "capture of carriers at a defect's level", "host": "α-quartz SiO₂", "formula": "SiO2", "space_group": "P3_221", "defect": "F on a site of O next to Hf on a site of Si", "symbol": "F_O–Hf_Si", "level": "(0/-1)", "method": "Every value is calculated by DFT, and not measured, in our plane-wave PAW DFT code. Each is under its method's name: the screened hybrid HSE06; DD-r²SCAN, which is r²SCAN with a share of 1/ε∞ = 0.417 of unscreened exact exchange; the middle-range hybrid HISS; or plain r²SCAN, whose gap is too narrow. The cell has 144 sites, on r²SCAN's lattice, with one mean-value k-point and smooth cutoffs centred on 510 eV (HSE06 and HISS) and 570 eV (DD-r²SCAN and r²SCAN). Each charge's start came from a search of many sites, shapes and spins in r²SCAN and HSE06, on an earlier build. HSE06 relaxed those starts. To find two states that a downhill path joins, one charge's structure is then given the other charge and relaxed. Each method relaxed both states at those spins, and followed each along the line through the minima, with closed shells kept unpolarised. Lower electronic states were searched for at both minima's structures, and not at the other points. The points take a looser SCF tolerance than the default, which moved a test's energy by under 0.2 meV. Where the carrier leaves its orbital on the defect, the difference of the two curves is extended as a straight line. Levels have Kumagai and Oba's correction (Phys. Rev. B 89, 195205), and count from that method's own band edges. The ions beyond the cell are added, as a second vibration that a point charge displaces, to the relaxation energies, Huang–Rhys factors, light, barriers and cross-sections. Cross-sections follow Alkauskas, Yan and Van de Walle (Phys. Rev. B 90, 075202), on each method's anharmonic curves. All take HSE06's electron–phonon coupling with the bands within 26 meV of the edge, uncorrected for the cell's charge, and a point charge's Sommerfeld factor at HSE06's harmonic mean mass. That analysis is by our own code. There is no spin–orbit coupling, dispersion term, vibrational entropy or narrowing of the gap by vibrations.", "lab_check": {"result": "This kind missed most of the marks that were set before it was compared with measurements. Only its levels passed. The figures are HSE06's, mostly for Si, Ge and GaN, and no gate oxide or silicon nitride was checked.", "levels": "Passed in HSE06 and DD-r²SCAN, and missed in the other two. 55 of 57 were found, and missed by 0.13 eV on average (10% of the gap), and by up to 0.67. DD-r²SCAN's missed by 0.13, HISS's by 0.18 and r²SCAN's by 0.28. Differences within a host missed by 0.14 eV, which is 90% of their mean size, though those over 0.2 eV had the right sign in 93% of pairs. The only three in oxides (Ga₂O₃ and ZnO) were all about 0.4 eV too shallow (34 to 71% of their depth). HSE06's gaps of GaN and AlN are 8% too narrow, and the other hybrids' 5 to 16% too wide. Oxides' gaps may be further off.", "relaxation_energies": "Missed. 20 were too large by 0.17 eV on average (53% of the measured mean), as an offset and not a factor, and the other hybrids' were larger still. In GaN about 0.07 eV of that comes from how the measured ones are defined. Changes within a host were good to 28%, and those over 0.1 eV had the right sign in 96% of pairs. Ten phonon energies were 37% too low, largely as they leave out the ions beyond the cell.", "light": "Missed. All 16 energies were too low, by 0.45 eV on average (17%; DD-r²SCAN's missed by 12% and HISS's by 11%) and by up to 1.3 in ZnO, though changes over 0.2 eV within a host all had the right sign. Ten widths in GaN were within 11% on average, but their order was unreliable.", "cross_sections": "Missed badly. 30 of 44 got a value. The 16 that release under three times their relaxation energy were off by a median factor of 10, and by up to 10⁵. The other 14 were off by a median factor of about 6,000, and by up to 10¹⁰ or more, nearly all too low, as were all 7 at attractive centres.", "barriers": "Missed. The cross-sections' own had a value for only 11, which missed by 0.02 eV on average, or as much as their size. Of the 16 classical barriers on the curves, 8 were under 0.1 eV, and the rest were 0.12 to 2.3 eV. So a high barrier or a small cross-section here doesn't show that the real capture is slow."}, "known_error": "A random sample, of 69 levels of 25 defects, was repeated in HSE06 in a cell about twice as large, at one k-point. In gaps over 2 eV the levels moved by 0.3% of the gap on average, the relaxation energies by 1.5% of their mean and the barriers by 5% of theirs. In narrower gaps those were 1.3%, 7% and 27%, the last mostly in a few cases. Cross-sections typically moved under twofold, but at worst by over 10⁵ (in Ge). By the later, fuller set of those repeats, about one in nine distances between the minima, and one in seven Huang–Rhys factors, moved by 10% or more. Searching 26 crossings in all coordinates changed their barriers by about 20% of their mean, and lowered 5 by over 0.1 eV. In a small cell, VASP's HSE06 repeated 172 sums of the two relaxation energies to 0.3% of their mean in the wider gaps, and to 0.5% in the narrower. In one more it ended in another electronic state, and was 55% higher. A barrier that rests on an extended curve is rough. Searching 61 defects again, with three times the random moves, found a lower state at 7 of their 183 stable charges (4%).", "definitions": "Q is the mass-weighted distance along the straight line from the higher charge's minimum (x = 0) to the lower's (x = 1). A charge's relaxation energy is its energy at the other's structure above its own minimum. Its phonon energy is from the cell's curvature along Q about that minimum, and its Huang–Rhys factor counts the phonons in its relaxation. A barrier on the curves is the least classical energy at which the two states meet, with the carrier at its band's edge. Tunnelling or a crossing off the line can make a real activation energy far lower, and a repulsive centre's field adds to it. Marcus's is (released − λ)²/4λ, for the mean relaxation energy λ, where the two are within twofold. A capture is inverted if it releases more than the final charge's relaxation energy. Light's energies are vertical ones, between the level and that band's edge. They're given where they lie in the gap and both charges keep the carrier on the defect, and don't show that it glows. A width is at half height, for a Gaussian. It takes one vibration along the line for all those in the cell, and so is narrower than they would give wherever soft and stiff ones both take part. A cross-section is for direct capture by many phonons alone, into one final structure, and is the coefficient over √(3kT/m), with the density-of-states mass. It leaves out capture through excited or hydrogen-like states, other vibrations, Auger capture and light, so a real one can be far larger. The carrier is taken to be in its band, though many oxides trap holes by themselves. A host's atom between the sites, with an empty site beside it, has sometimes just swung aside by about 1 Å, with its bonds whole. A small v is a vacancy.", "notes_with_values_in_HSE06_unless_they_name_another_method": ["Some of these results are doubtful; see the notes after them."], "band_gap_eV": {"HSE06": 7.82, "DD-r²SCAN": 10.58, "HISS": 8.97, "r²SCAN": 6.61}, "level_above_valence_band_eV": {"HSE06": 4.4, "DD-r²SCAN": 6.19, "HISS": 5.1, "r²SCAN": 3.59}, "distance_between_the_minima_u½Å": {"HSE06": 8.49, "DD-r²SCAN": 9.49, "HISS": 8.98, "r²SCAN": 8.37}, "longest_move_of_an_atom_Å": {"HSE06": 1.18, "DD-r²SCAN": 1.31, "HISS": 1.24, "r²SCAN": 1.17}, "part_of_each_relaxation_energy_from_ions_beyond_the_cell_eV": 0.33, "states": [{"charge": 0, "net_spin_μB": 1, "structure_in_HSE06": "One F lies 0.80 Å from a 2-fold site of O, with 1 Si at 1.74 Å and 1 Hf at 2.18 Å. One Hf lies on a 4-fold site of Si, with 3 O at 1.91 to 1.93 Å and 1 F at 2.18 Å. Those two atoms are 2.18 Å apart.", "relaxation_energy_eV": {"HSE06": 1.92, "DD-r²SCAN": 2.09, "HISS": 2.04, "r²SCAN": 1.82}, "phonon_energy_meV": {"HSE06": 35, "DD-r²SCAN": 42, "HISS": 38, "r²SCAN": 34}, "Huang_Rhys_factor": {"HSE06": 48.0, "DD-r²SCAN": 45.0, "HISS": 48.0, "r²SCAN": 47.0}}, {"charge": -1, "net_spin_μB": 0, "structure_in_HSE06": "One F lies between the sites, with 1 Hf at 1.96 Å, 8 O at 2.53 to 3.17 Å and 3 Si at 2.69 to 2.97 Å. One Hf lies 0.31 Å from a 4-fold site of Si, with 3 O at 1.94 to 2.00 Å and 1 F at 1.96 Å. A 2-fold site of O is empty, 1.65 Å from the F and 1.32 Å from the Hf. Those two atoms are 1.96 Å apart. Only an atom's twelve nearest neighbours are counted, and others may be as near as the last.", "relaxation_energy_eV": {"HSE06": 3.09, "DD-r²SCAN": 3.47, "HISS": 3.37, "r²SCAN": 2.96}, "phonon_energy_meV": {"HSE06": 20, "DD-r²SCAN": 20, "HISS": 20, "r²SCAN": 20}, "Huang_Rhys_factor": {"HSE06": 140.0, "DD-r²SCAN": 160.0, "HISS": 150.0, "r²SCAN": 130.0}}], "electron_capture": {"reaction": "F_O–Hf_Si(0) + e⁻ → F_O–Hf_Si(-1)", "centre": "neutral", "energy_released_eV": {"HSE06": 3.42, "DD-r²SCAN": 4.39, "HISS": 3.87, "r²SCAN": 3.02}, "barrier_on_the_curves_eV": {"HSE06": 0.04, "r²SCAN": 0.0}, "Marcus's_barrier_eV": {"HSE06": 0.08, "DD-r²SCAN": 0.23, "HISS": 0.13, "r²SCAN": 0.04}, "emitted_light_eV": {"HSE06": 0.33, "DD-r²SCAN": 0.92, "HISS": 0.51, "r²SCAN": 0.06}, "its_width_at_0_K_eV": {"DD-r²SCAN": 0.51}, "absorbed_light_that_frees_the_carrier_eV": {"HSE06": 5.35, "DD-r²SCAN": 6.48, "HISS": 5.91, "r²SCAN": 4.84}, "doubts_on_the_cross_section": "With the coupling at F_O–Hf_Si(0) instead, HSE06 gives 9.3e-16 cm².", "direct_multiphonon_cross_section_at_300_K_cm²": {"HSE06": 1.5e-14, "DD-r²SCAN": 1.4e-16, "HISS": 5.5e-15, "r²SCAN": 3.7e-14}, "its_range_among_the_hybrids_in_decades": 2.0, "in_HSE06": {"coupling_eV_per_u½Å": 0.019, "coupling_taken_at": "F_O–Hf_Si(-1)", "Sommerfeld_factor_at_300_K": 1.0, "coefficient_at_300_K_cm³_per_s": 2.5e-07, "cross_section_cm²": {"150 K": 2.1e-14, "450 K": 1.2e-14}, "its_activation_energy_near_300_K_eV": -0.01}}, "hole_capture": {"reaction": "F_O–Hf_Si(-1) + h⁺ → F_O–Hf_Si(0)", "centre": "attractive", "energy_released_eV": {"HSE06": 4.4, "DD-r²SCAN": 6.19, "HISS": 5.1, "r²SCAN": 3.59}, "barrier_on_the_curves_eV": {"HSE06": "over 2.5", "DD-r²SCAN": "not found, as the level stops moving", "HISS": "not found, as the level stops moving"}, "Marcus's_barrier_eV": {"HSE06": 0.36, "DD-r²SCAN": 1.04, "HISS": 0.53, "r²SCAN": 0.15}, "emitted_light_eV": {"HSE06": 2.47, "DD-r²SCAN": 4.1, "HISS": 3.06, "r²SCAN": 1.77}, "its_width_at_0_K_eV": {"HSE06": 0.54, "DD-r²SCAN": 0.54, "HISS": 0.54, "r²SCAN": 0.53}, "absorbed_light_that_frees_the_carrier_eV": {"HSE06": 7.49, "DD-r²SCAN": 9.66, "HISS": 8.47, "r²SCAN": 6.55}, "doubts_on_the_cross_section": "With the coupling at F_O–Hf_Si(-1) instead, HSE06 gives under 1e-24 cm². An attractive centre often captures much faster through its hydrogen-like states.", "direct_multiphonon_cross_section_at_300_K_cm²": {"HSE06": 1.8e-23, "r²SCAN": 4.8e-19}, "in_HSE06": {"coupling_eV_per_u½Å": 0.0095, "coupling_taken_at": "F_O–Hf_Si(0)", "Sommerfeld_factor_at_300_K": 63.0, "coefficient_at_300_K_cm³_per_s": 1e-16, "cross_section_cm²": {"150 K": 8.8e-24, "450 K": 5.7e-23}, "its_activation_energy_near_300_K_eV": 0.05}}, "agreement_between_methods": {"the_level_lies": {"in the gap's upper half": "HSE06, DD-r²SCAN, HISS and r²SCAN"}, "the_lower_barrier_on_the_curves_is": {"the electron's": "HSE06 and r²SCAN"}, "the_electron's_capture_is": {"inverted": "HSE06, DD-r²SCAN, HISS and r²SCAN"}, "the_hole's_capture_is": {"inverted": "HSE06, DD-r²SCAN, HISS and r²SCAN"}, "range_of_λ_among_the_hybrids_as_percent_of_its_mean": 10}, "atoms_in_HSE06": {"orbital_that_takes_the_carrier": "By Löwdin's projections at x = 0.5 and one k-point, which can make like atoms differ, it has 41% on Si1 (mostly p), 26% on Hf1 (mostly d), 10% on F1 (mostly p), 7% on O5 (mostly p) and 6% on O6 (mostly p), and 1% on the half of the atoms that is furthest from the defect.", "bonds_and_near_distances_that_change_most_Å_from_0_to_-1": ["Si1–F1 1.738 → 2.973", "F1–Hf1 2.184 → 1.962", "Hf1–Si1 2.91 → 2.74", "O2–Hf1 1.915 → 1.995", "Si1–O5 1.619 → 1.665", "Si1–O4 1.618 → 1.663", "O1–Hf1 1.908 → 1.942"], "columns": "atom | place at x = 0, in Å from the defect's middle | move to x = 1, in Å | moments at x = 0 and 1, in μB | Bader charges likewise", "nearest_atoms": ["F1 | 0.84 -0.03 0.70 | 0.02 1.15 -0.28 | 0.11 0.00 | -0.90 -0.79", "Hf1 | -0.84 0.03 -0.70 | 0.26 0.17 0.13 | 0.40 0.00 | 2.47 2.62", "Si1 | 0.75 -1.75 0.97 | -0.18 -0.06 -0.07 | 0.25 0.00 | 3.00 2.00", "O1 | -1.87 1.40 0.15 | 0.00 0.07 0.00 | 0.01 0.00 | -1.50 -1.52", "O2 | -2.11 -1.05 -1.63 | 0.28 -0.06 0.24 | 0.01 0.00 | -1.50 -1.55", "O3 | 0.30 0.81 -2.04 | -0.10 0.00 -0.21 | 0.01 0.00 | -1.50 -1.52", "O4 | 2.25 -1.77 1.58 | -0.15 0.18 -0.06 | 0.00 0.00 | -1.67 -1.68", "O5 | -0.23 -2.15 2.19 | -0.03 -0.23 0.03 | 0.06 0.00 | -1.69 -1.68", "O6 | 0.83 -2.84 -0.23 | -0.13 -0.28 0.14 | 0.07 0.00 | -1.69 -1.69"]}, "curves_in_HSE06": {"columns": "x | Q in u½Å | the cell's energy in eV above its own minimum, of F_O–Hf_Si(0) | of F_O–Hf_Si(-1). Brackets mark a point that the curve leaves out, as one charge's electrons are changing their state there or before it, and a dash one that wasn't obtained.", "points": ["-0.33 | -2.81 | 2.658 | 6.082", "-0.29 | -2.44 | 1.696 | 5.070", "-0.19 | -1.58 | 0.489 | 3.709", "0.00 | 0.00 | 0.000 | 2.761", "0.10 | 0.85 | 0.049 | 2.446", "0.20 | 1.70 | 0.142 | 2.094", "0.30 | 2.55 | 0.244 | 1.694", "0.40 | 3.40 | 0.359 | 1.282", "0.50 | 4.24 | 0.497 | 0.899", "0.60 | 5.09 | 0.662 | 0.573", "0.70 | 5.94 | 0.856 | 0.319", "0.80 | 6.79 | 1.077 | 0.140", "0.90 | 7.64 | 1.323 | 0.035", "1.00 | 8.49 | 1.592 | 0.000", "1.20 | 10.20 | 2.216 | 0.139", "1.42 | 12.03 | 3.065 | 0.618", "1.62 | 13.74 | 4.120 | 1.432", "1.81 | 15.38 | 5.485 | 2.638"]}, "host_crystal": {"primitive_cell_Å": ["4.9192 0.0000 0.0000", "-2.4596 4.2602 0.0000", "0.0000 0.0000 5.4160"], "supercell_matrix": [[-2, 1, 0], [-2, -3, 0], [2, 1, 2]], "nearest_image_Å": 13, "means_over_directions_in_r²SCAN": {"optical_permittivity": 2.4, "static_permittivity": 4.5, "mean_longitudinal_optical_phonon_meV": 124}, "masses_of_one_band_and_valley_in_HSE06": {"electron": {"density_of_states": 0.49, "harmonic_mean": 0.49}, "hole": {"density_of_states": 4.2, "harmonic_mean": 3.0}}}, "notes_on_the_results": {"notes_with_values_in_HSE06_unless_they_name_another_method": ["This F_O–Hf_Si(0) lies 0.11 eV above the lowest that was found at that charge, and so is metastable. The level between the two charges' lowest states is at 4.50 eV from the valence band's edge.", "F_O–Hf_Si(0) is never the lowest charge (a negative U), by at least 0.68 eV: +1 and -1 are equal at 5.19 eV from the valence band's edge.", "In F_O–Hf_Si(-1), F has left its site.", "In HSE06 the bound on the hole's barrier holds only on this straight line. Two parabolas with the mean relaxation energy would cross at under half that height, so a bent path may be far lower.", "In HSE06, DD-r²SCAN, HISS and r²SCAN an atom moves by over 0.6 Å, so one straight vibration describes the change only roughly.", "In DD-r²SCAN and HISS the level stops moving along the line before it reaches the valence band. An excited state, which an extended curve may follow, or other motions could still take it there, so this doesn't show that holes are captured slowly.", "A level that involves a strongly relaxed state can depend on the cell. "]}, "run_times": ["HSE06 relaxation and search for lower electronic states in our DFT code, 4 runs (144 atoms): 18 to 38 s each on one H100.", "HSE06 in our DFT code: both charges' relaxations, the points of both curves, and the searches for lower electronic states (144 atoms): 187 s on one H100.", "HSE06 relaxation of the perfect supercell, and band edges in the primitive cell, in our DFT code (144 atoms): 15 s on one H200.", "HSE06 electron–phonon couplings with the band edges in our DFT code (144 atoms): 112 s on one H100.", "DD-r²SCAN in our DFT code: both charges' relaxations, the points of both curves, and the searches for lower electronic states (144 atoms): 327 s on one H100.", "DD-r²SCAN relaxation of the perfect supercell, and band edges in the primitive cell, in our DFT code (144 atoms): 16 s on one H200.", "HISS in our DFT code: both charges' relaxations, the points of both curves, and the searches for lower electronic states (144 atoms): 234 s on one H100.", "HISS relaxation of the perfect supercell, and band edges in the primitive cell, in our DFT code (144 atoms): 24 s on one H200.", "r²SCAN in our DFT code: both charges' relaxations, the points of both curves, and the searches for lower electronic states (144 atoms): 968 s on 32 vCPUs (AMD EPYC 9755).", "r²SCAN relaxation of the perfect supercell, and band edges in the primitive cell, in our DFT code (144 atoms): 10 s on 32 vCPUs (AMD EPYC)."]}